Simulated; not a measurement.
{"formula": "Mo2C", "space_group": "P-31m", "property": "Raman spectrum", "method": {"name": "harmonic modes at Γ, from force constants by perturbation theory in r²SCAN", "program": "The DFT code, with our own scripts for the modes and their symmetries", "known_error": "In our tests on 8 metals, half of 23 measured Raman lines were met within 2.1%, but three were 13 to 15% off."}, "notes": ["Only a few kinds of bond are examined in naming a mode's motion, so it may also stretch others.", "The lines' areas aren't calculated.", "The k-points can move a metal's low modes far: in our tests a denser mesh raised one by half in one metal, and made a large imaginary one real in another."], "caution": "Some of these results are doubtful; see the notes after them.", "structure": {"cell": {"a": 5.214, "c": 4.756}, "sites": [["Mo", "6k", 0.3333, 0, 0.2485], ["C", "1a", 0, 0, 0], ["C", "2d", "1/3", "2/3", 0.5]], "relaxed_in": "r²SCAN", "starting_structure": "a calculated one from the Open Quantum Materials Database"}, "values": {"lines_allowed_by_symmetry": 6, "strongest_line_cm-1": null, "strongest_line_percent_of_area": null, "strongest_line_efficiency_1e-9_per_cm_per_sr": null, "total_efficiency_1e-9_per_cm_per_sr": null, "lines": [{"frequency_cm-1": 123, "symmetry": "Eg", "kinetic_energy_and_motion": "Mo 100%"}, {"frequency_cm-1": 161, "symmetry": "A1g", "kinetic_energy_and_motion": "Mo 100%"}, {"frequency_cm-1": 173, "symmetry": "Eg", "kinetic_energy_and_motion": "Mo 99%"}, {"frequency_cm-1": 207, "symmetry": "Eg", "kinetic_energy_and_motion": "Mo 97%"}, {"frequency_cm-1": 318, "symmetry": "A1g", "kinetic_energy_and_motion": "Mo 100%"}, {"frequency_cm-1": 652, "symmetry": "Eg", "kinetic_energy_and_motion": "C 96%; stretches Mo–C"}], "optical_modes_by_where_symmetry_allows_them": {"Raman": "2A1g + 4Eg", "infrared": "3A2u + 4Eu", "neither Raman nor infrared": "A1u + 2A2g"}}, "ground_state": {"method": "r²SCAN", "program": "dft", "energy_above_hull_meV_per_atom": 19, "magnetic_order": "none"}, "notes_on_the_results": {"notes": ["In r²SCAN the crystal has no gap, so any laser would be in resonance.", "A separate calculation of its harmonic spectrum, by frozen waves, found no imaginary mode at its own wavevectors.", "The remaining notes are on the crystal's structure and ground state.", "The crystal lies 19 meV per atom above another structure of this formula, one from the Materials Project in space group Pbcn."]}, "run_times": {"this_property": ["r²SCAN DFPT Γ-point phonons with their ground state (9 atoms, 1,100 k-points): 9.8 min on 16 vCPUs (AMD EPYC)."]}}